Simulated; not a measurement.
{"formula": "NaAuSe2", "space_group": "P2_1/c", "property": "Seebeck coefficient against doping and temperature", "of": {"carriers": "electrons"}, "method": {"name": "Boltzmann equation at a constant relaxation time, on HSE06's bands with spin–orbit coupling, as our own script fitted them to its levels and r²SCAN's", "program": "The DFT code and BoltzTraP2 26.3.1", "known_error": "In our only tests with gaps over 1 eV in r²SCAN, on three oxides and TiCoSb, whose gaps reach 2.2 eV, it fell short of all 14 measured coefficients, typically by a third."}, "notes": ["BoltzTraP2 interpolated the bands from 502 k-points that symmetry leaves distinct, and misses further points near the edges by about 1 meV.", "Each mass is that of one parabolic band with as many electrons and the same conductivity or Seebeck coefficient.", "The values without an axis are for grains of all orientations side by side. In so low a symmetry the axes are the conductivity's principal ones, which are found anew at each doping and temperature.", "While one sign of carrier conducts, the coefficient depends on how the relaxation time changes with energy, and not on its length. The second set of values has scattering in proportion to the density of states, which in doped crystals missed measurements by more, nearly always falling short, and sometimes had the wrong sign.", "The highest power factor is sought among the dopings of 10¹⁷ to 10²¹ per cm³ that give the coefficient the carriers' own sign, and leave the Fermi level within 0.5 eV of the gap.", "Doping only moves the Fermi level in the static crystal's bands, which is crude at 10²¹ per cm³. Phonon drag and polarons are left out, and whether the crystal can be so doped or so heated isn't calculated.", "The remaining notes are on the crystal's structure and ground state.", "The gap in r²SCAN is typically 20 to 30% too narrow, by our tests."], "caution": "The crystal's structure or ground state is in some doubt; see the notes after the results.", "values": {"net_doping_per_cm3": [1e+18, 1e+19, 1e+20, 1e+21], "seebeck_coefficient_microvolt_per_K": {"300 K": [-627, -429, -240, -83], "600 K": [-713, -515, -318, -130], "900 K": [-748, -550, -352, -155]}, "seebeck_coefficient_with_scattering_by_density_of_states_microvolt_per_K": {"300 K": [-549, -352, -170, -53], "600 K": [-658, -460, -267, -100], "900 K": [-713, -516, -320, -138]}, "seebeck_coefficient_by_axis_microvolt_per_K": {"best conducting": {"300 K": [-619, -421, -233, -78], "600 K": [-704, -506, -309, -120], "900 K": [-738, -540, -342, -144]}, "second": {"300 K": [-650, -452, -260, -98], "600 K": [-735, -537, -340, -149], "900 K": [-766, -568, -370, -171]}, "third": {"300 K": [-617, -419, -229, -69], "600 K": [-698, -500, -304, -118], "900 K": [-738, -541, -343, -151]}}, "conductivity_over_relaxation_time_1e18_per_ohm_m_s": {"300 K": [0.029, 0.29, 2.8, 23], "600 K": [0.023, 0.23, 2.2, 19], "900 K": [0.019, 0.19, 1.9, 17]}, "conductivity_over_relaxation_time_by_axis_1e18_per_ohm_m_s": {"best conducting": {"300 K": [0.048, 0.48, 4.6, 36], "600 K": [0.036, 0.36, 3.5, 29], "900 K": [0.029, 0.29, 2.8, 24]}, "second": {"300 K": [0.023, 0.23, 2.3, 23], "600 K": [0.022, 0.22, 2.2, 21], "900 K": [0.02, 0.2, 2.0, 19]}, "third": {"300 K": [0.015, 0.15, 1.4, 9.9], "600 K": [0.011, 0.11, 1.0, 8.2], "900 K": [0.0084, 0.083, 0.82, 6.9]}}, "undoped_seebeck_coefficient_microvolt_per_K": {"900 K": -343}, "undoped_seebeck_coefficient_with_scattering_by_density_of_states_microvolt_per_K": {"900 K": -181}, "undoped_seebeck_coefficient_by_axis_microvolt_per_K": {"best conducting": {"900 K": -579}, "second": {"900 K": -223}, "third": {"900 K": -48}}, "undoped_conductivity_over_relaxation_time_1e18_per_ohm_m_s": {"900 K": 0.00078}, "undoped_conductivity_over_relaxation_time_by_axis_1e18_per_ohm_m_s": {"best conducting": {"900 K": 0.001}, "second": {"900 K": 0.0009}, "third": {"900 K": 0.00043}}, "undoped_carriers_of_each_sign_per_cm3": {"900 K": 2.7e+16}, "fermi_level_above_the_conduction_band_bottom_eV": {"300 K": [-0.12, -0.06, 0.0, 0.11], "600 K": [-0.31, -0.19, -0.06, 0.09], "900 K": [-0.51, -0.33, -0.15, 0.05]}, "conductivity_mass_in_electron_masses": {"300 K": [0.98, 0.99, 1.0, 1.2], "600 K": [1.2, 1.2, 1.3, 1.4], "900 K": [1.5, 1.5, 1.5, 1.7]}, "seebeck_mass_in_electron_masses": {"300 K": [2.8, 2.8, 2.9, 2.9], "600 K": [2.7, 2.7, 2.7, 2.5], "900 K": [2.4, 2.4, 2.4, 2.1]}, "highest_power_factor_over_relaxation_time_1e10_W_per_m_K2_s": {"300 K": 20, "600 K": 36, "900 K": 42}, "doping_at_that_power_factor_per_cm3": {"300 K": 4e+20, "600 K": 6e+20, "900 K": 7e+20}, "seebeck_coefficient_at_that_power_factor_microvolt_per_K": {"300 K": -146, "600 K": -176, "900 K": -188}, "gap_of_these_bands_eV": 1.56}, "structure": {"cell": {"a": 7.006, "b": 8.467, "c": 6.78, "beta": 104.84}, "sites": [["Na", "4e", 0.23, 0.1317, 0.012], ["Au", "4e", 0.2831, 0.6311, 0.9937], ["Se", "4e", 0.0855, 0.6695, 0.253], ["Se", "4e", 0.4811, 0.0765, 0.7138]], "relaxed_in": "r²SCAN", "starting_structure": "a measured one from the Crystallography Open Database"}, "ground_state": {"method": "r²SCAN", "program": "dft", "energy_above_hull_meV_per_atom": 0, "magnetic_order": "none"}, "notes_on_the_results": {"notes": ["The bands are r²SCAN's, corrected by a fit to HSE06's own levels at 48 k-points. Near the edges the fit misses a point that is left out of it by about 11 meV, on average.", "The bands have a gap of 1.56 eV, against a gap of 1.11 eV in r²SCAN with spin–orbit coupling.", "Within 0.3 eV of their bottom, the conduction bands have minima at a point near k = (0.08, 0, −0.48) (2 valleys), at the zone-boundary point k = (0.5, 0, 0) (one valley, 0.04 eV higher) and at a point near k = (0.27, 0.5, −0.33) (2 valleys, 0.18 eV higher). Here k is in the reciprocal axes of the conventional cell. Near the valence band's top the fit misses one of HSE06's own levels by 29 meV. Valleys with a barrier of under 15 meV between them count as one.", "The undoped values hang on the gap, and the coefficient above all on the assumption that electrons and holes have the same relaxation time. At 900 K they hold only for a perfect crystal, since a real one's defects can outnumber so few carriers. At 300 and 600 K the gap is too wide for the sums to give them.", "The remaining notes are on the crystal's structure and ground state.", "Learned potentials relaxed some other structures of this formula and put them higher, and DFT didn't calculate them, so one may still be lower."]}, "run_times": {"this_property": ["r²SCAN+SOC single point with band energies, 12 runs (16 atoms, 36 k-points): from 12 s (bands at 6 k-points) to 2.2 min (bands at 63 k-points) on 16 vCPUs, summing to 13 min.", "Gaussian-process model of a hybrid's correction to the bands, 4 runs: 3 to 5 s each on 4 vCPUs (Intel Xeon), summing to 15 s.", "HSE06+SOC single point with band energies, 7 runs (16 atoms, 12 k-points, bands at 6 k-points, light settings): 1.9 to 3.9 min each on 32 vCPUs (Intel Xeon), summing to 18 min.", "BoltzTraP2, band interpolation and Boltzmann transport (16 atoms, 13 bands, 502 irreducible k-points): 7 s on 4 vCPUs (Intel Xeon).", "BoltzTraP2, band interpolation and search for valleys (16 atoms, 13 bands, 502 irreducible k-points): 3 s on 4 vCPUs (Intel Xeon).", "Together these used 13 vCPU-hours."]}}